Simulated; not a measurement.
{"formula": "La4Ni3O10", "space_group": "I4/mmm", "property": "phonon-limited electrical resistivity", "method": {"name": "An attempt at harmonic phonons and their coupling to each spin's electrons by linear response in PBEsol, without spin–orbit coupling", "program": "dft", "known_error": "It leaves out magnons and disorder of the spins, and in our tests it gave 0.24 to 0.79 times the measured resistivities of seven magnets that are ordered at 300 K, and Fe's current a polarisation of 21%, against 77% measured in a film (arXiv:2412.20531)."}, "notes": ["It's in PBEsol since the DFT code's linear response in r²SCAN doesn't take magnets.", "The remaining notes are on the crystal's structure and ground state.", "A measured crystal that otherwise matches it is reported with a distortion to a lower symmetry, which the calculated one lacks.", "A real form can lie above another if it is made at high pressure or temperature. DFT can also misrank two forms, as r²SCAN puts rutile above anatase, and hcp Co above bcc.", "Without a U, r²SCAN can turn an insulating oxide or halide with moments into a metal.", "r²SCAN can give a metal moments that are too large, or that the real one lacks, and can choose the wrong order."], "caution": "Some of these results are doubtful; see the notes after them.", "values": {"resistivity_300K_microohm_cm": null}, "structure": {"cell": {"a": 3.827, "c": 27.973}, "sites": [["La", "4e", 0, 0, 0.3018], ["La", "4e", 0, 0, 0.4331], ["Ni", "2a", 0, 0, 0], ["Ni", "4e", 0, 0, 0.1393], ["O", "4c", 0, 0.5, 0], ["O", "4e", 0, 0, 0.0683], ["O", "4e", 0, 0, 0.2163], ["O", "8g", 0, 0.5, 0.139]], "relaxed_in": "r²SCAN", "starting_structure": "a calculated one from the Materials Project"}, "ground_state": {"method": "r²SCAN", "program": "dft", "energy_above_hull_meV_per_atom": 10, "magnetic_order": "ferrimagnetic", "kind_of_order_is_decided_in_this_method": false}, "notes_on_the_results": {"notes": ["No value is given. PBEsol loses or turns 99% of its moments, so the response would be of another state than the ground state's. Either state may be the real one.", "Its moments change by 100% with the smearing and k-points of the linear response, so they are too fragile for it.", "The run wasn't on the structure given, but on the one to which it relaxes again in PBEsol.", "The remaining notes are on the crystal's structure and ground state.", "The crystal lies 10 meV per atom above another structure of this formula, a measured one (COD 1521522) in space group Cmce.", "The magnetic order is undecided, since most of the net moment is that of Ni spins, alone or in chains or layers, on which the other spins' couplings largely cancel, and no order was obtained that differs only in that these alternate.", "The Ni ions lie on a symmetry axis and, by a rough count from the net moment, may have their d level partly filled, and no run started from a Jahn–Teller distortion that alternates from ion to ion. So r²SCAN could have missed a gap that needs such a distortion, or an order of the orbitals or charges.", "In its magnetic order, a distortion shifts atoms by up to 0.02 Å, which is averaged out in the structure that is given."]}, "run_times": {"this_property": ["PBEsol single point (17 atoms, 49 k-points, spin-polarised): 18 s on 4 vCPUs (AMD EPYC).", "PBEsol single point (17 atoms, 484 k-points, spin-polarised): 15 s on 16 vCPUs (AMD EPYC).", "PBEsol relaxation, 2 runs (17 atoms, 200 k-points, spin-polarised): 26 s (5 steps) and 28 s (7 steps) on 16 vCPUs (AMD EPYC).", "PBEsol DFPT electron–phonon coupling with its ground state and Boltzmann resistivity, stopped early after an imaginary phonon (17 atoms, 243 k-points, 9-point q-mesh, spin-polarised): 12 h on 60 vCPUs (Intel Xeon).", "Together these used 717 vCPU-hours."]}}